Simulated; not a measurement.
{"formula": "CoRh2S4", "space_group": "Fd-3m", "property": "dielectric response", "method": {"name": "r²SCAN finite displacements for the vibrations and the Born charges, by forces and Berry phases, and HSE06 perturbation theory for the electronic permittivity, at 0 K, in its magnetic order", "program": "dft", "known_error": "In our tests of this method on magnetic insulators in which HSE06 gave a value, most of them with a U, the electronic permittivity was typically 5% from the measured one (12 crystals, whose mean errors reached 10%), and the static one typically 7% (15, many measured at room temperature, whose mean errors reached 21%)."}, "notes": ["Perturbation theory here doesn't take r²SCAN with spin, so the electronic permittivity is HSE06's, on the same structure.", "The indices and the reflectance, at normal incidence, hold well below the gap and above the vibrations, and the polarisability is by Clausius and Mossotti's relation.", "Tensors have x along a and y in the plane of a and b, and a Born tensor is that of the atom at its site's listed position, with a row for each direction of the field.", "The listed frequencies are harmonic, at Γ and transverse, with each degenerate set given once. Stability away from Γ wasn't calculated.", "The remaining notes are on the crystal's structure and ground state.", "r²SCAN's large moments can open a gap in a chalcogenide or pnictide of Fe, Co or Ni that is really a metal, as FeSe is, though a real gap may also be over twice as wide.", "r²SCAN can choose the wrong magnetic order, or give one to a crystal that really has none."], "caution": "Some of these results are doubtful; see the notes after them.", "structure": {"origin_choice": 2, "cell": {"a": 9.821}, "sites": [["Co", "8a", 0.125, 0.125, 0.125], ["Rh", "16d", 0.5, 0.5, 0.5], ["S", "32e", 0.2589, 0.2589, 0.2589]], "relaxed_in": "r²SCAN", "starting_structure": "a calculated one from the Materials Project"}, "values": {"static_permittivity": 14.1, "electronic_permittivity": 12.2, "ionic_permittivity": 1.93, "refractive_index": 3.49, "principal_refractive_indices": [3.49, 3.49, 3.49], "birefringence": 0.0, "reflectance_below_the_gap": 0.308, "electronic_polarisability_Å3_per_formula_unit": 22.3, "static_permittivity_tensor": [[14.1, 0, 0], [0, 14.1, 0], [0, 0, 14.1]], "electronic_permittivity_tensor": [[12.2, 0, 0], [0, 12.2, 0], [0, 0, 12.2]], "born_charges_e": [{"site": "Co", "mean": 1.93}, {"site": "Rh", "mean": 1.8, "tensor": [[1.8, -0.34, -0.34], [-0.34, 1.8, -0.34], [-0.34, -0.34, 1.8]]}, {"site": "S", "mean": -1.38, "tensor": [[-1.38, -0.1, -0.1], [-0.1, -1.38, -0.1], [-0.1, -0.1, -1.38]]}], "infrared_active_frequencies_cm-1": [146, 215, 329, 344], "permittivity_that_each_adds": [0.61, 0.06, 0.99, 0.27], "other_optical_frequencies_cm-1": [135, 153, 206, 265, 280, 289, 306, 317, 335, 337, 360, 367], "highest_polar_longitudinal_frequency_cm-1": 353}, "ground_state": {"method": "r²SCAN", "program": "dft", "energy_above_hull_meV_per_atom": 0, "magnetic_order": "antiferromagnetic"}, "notes_on_the_results": {"notes": ["Of the 1.93 that the ions add to the mean permittivity, 0.99 comes from the vibration at 329 cm⁻¹ (kinetic energy 77% S and 14% Co), 0.61 from that at 146 cm⁻¹ (42% Rh, 38% Co and 20% S) and 0.27 from that at 344 cm⁻¹ (67% S and 33% Rh). The polar vibrations' mean frequency, weighted by what each adds and taken over inverse squares, is 216 cm⁻¹.", "The lowest optical vibration's kinetic energy is 79% Rh and 21% S, and the highest one's 100% S.", "Where the gap without exact exchange is narrow or closed, as it is here, HSE06's electronic permittivity can be far off.", "The structure's symmetry forbids piezoelectricity.", "For comparison, the crystal was relaxed again and calculated wholly in PBEsol, with a U of 3.32 eV on Co. Its volume there is 1.5% smaller. That gives a mean electronic permittivity of 26.94 and a static one of 28.6, with the lowest vibration at 132 cm⁻¹. That relaxation, and any run in PBEsol with phonons or Berry phases, count in this record's times, but not in its values."]}, "run_times": {"this_property": ["r²SCAN finite-difference Γ-point phonons with their ground state (14 atoms, 6×6×6 k-mesh, spin-polarised): 4.0 min on 16 vCPUs (AMD EPYC).", "r²SCAN single point with Berry-phase polarisation (14 atoms, 6×6×6 k-mesh, spin-polarised): 1.7 min on 4 vCPUs (AMD EPYC).", "r²SCAN single point with Berry-phase polarisation, 4 runs (14 atoms, 6×6×6 k-mesh, spin-polarised): 86 s to 2.0 min each on 16 vCPUs (AMD EPYC), summing to 7.0 min.", "HSE06 single point (14 atoms, 4×4×4 k-mesh, spin-polarised): 99 s on 16 vCPUs (AMD EPYC).", "HSE06 DFPT permittivity and Born charges with their ground state (14 atoms, 4×4×4 k-mesh, 8×8×8 k-mesh for the field's response in a reduced basis, 2×2×2 k-mesh for the exact exchange in that response, spin-polarised): 13 min on 32 vCPUs (AMD EPYC).", "PBEsol+U single point, 5 runs (14 atoms, spin-polarised): from 6 s (3×3×3 k-mesh, light settings) to 39 s (6×6×6 k-mesh) on 4 vCPUs (AMD EPYC), summing to 77 s.", "PBEsol+U search for the lowest filling of the orbitals, 2 runs (14 atoms, 16 k-points, spin-polarised, light settings): 4 to 8 s each on 4 vCPUs (AMD EPYC).", "PBEsol+U relaxation (14 atoms, 5×5×5 k-mesh, spin-polarised, 5 steps): 86 s on 4 vCPUs (AMD EPYC).", "PBEsol+U single point with band energies, 2 runs (14 atoms, 6×6×6 k-mesh, spin-polarised): 33 s (bands at 13 k-points) and 40 s (bands at 30 k-points) on 4 vCPUs (AMD EPYC).", "PBEsol+U DFPT Γ-point phonons, permittivity and Born charges with their ground state (14 atoms, 6×6×6 k-mesh, 10×10×10 k-mesh for the field's response in a reduced basis, spin-polarised): 8.0 min on 16 vCPUs (AMD EPYC).", "Together these used 13 vCPU-hours."]}}